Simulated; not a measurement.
{"series": "Loss of F from AlFₙCl₃₋ₙ as a radical, in the gas", "what_changes": "the number of F ligands, n", "about": "These values are gathered from the members' own records, and the series may have further members that aren't given here. A pair of members is compared in the methods that have both. The methods disagree on it if two put it in opposite orders, each by more than any stated margin, and it's otherwise too close to tell if one is within that margin. Signs are counted likewise. A percentage is null where the mean size is within the margin. Agreement between methods doesn't show that they're right.", "quantities": [{"quantity": "the reaction's enthalpy at 298 K, in kJ/mol", "methods_and_checks": ["Single points, in Gaussian bases, on PBE0-D3(BJ) structures, with shared vibrational and spin–orbit terms. CCSD(T) is in a triple-zeta basis, with MP2's correction to quadruple zeta. A member may never have been made. The check that follows covers only the members that are marked as within it. On 36 measured main-group bond enthalpies (nearly all to H, halogens or alkyls, and none of them to Ga or In), ωB97M-V is off by a mean of 10 kJ/mol (3.1%), and passes the marks that were set beforehand."], "members": [{"member": "AlFCl2", "ωB97M-V": 641.7, "PBE0-D3(BJ)": 612.9, "r²SCAN-D4": 626.3, "ωB97M(2)": 634.7, "CCSD(T)": 644.3}, {"member": "AlF2Cl", "ωB97M-V": 643.4, "PBE0-D3(BJ)": 615.3, "r²SCAN-D4": 628.2, "ωB97M(2)": 634.4, "CCSD(T)": 646.5}, {"member": "AlF3", "ωB97M-V": 644.4, "PBE0-D3(BJ)": 616.8, "r²SCAN-D4": 629.1, "ωB97M(2)": 632.5, "CCSD(T)": 647.5}], "agreement": {"margin": 4.0, "all methods": {"on_each_member's_sign": {"agree": 3, "disagree": 0}, "on_each_pair's_order": {"agree": 0, "disagree": 0, "too_close_to_tell": 3}}, "PBE0-D3(BJ) against ωB97M-V": {"on_each_member's_sign": {"agree": 3, "disagree": 0}, "on_each_pair's_order": {"agree": 0, "disagree": 0, "too_close_to_tell": 3}, "mean_difference": -28.2, "mean_absolute_difference_as_percent_of_the_mean_size": 4.4, "mean_absolute_difference_in_changes_between_members_as_percent_of_their_mean_size": null}, "r²SCAN-D4 against ωB97M-V": {"on_each_member's_sign": {"agree": 3, "disagree": 0}, "on_each_pair's_order": {"agree": 0, "disagree": 0, "too_close_to_tell": 3}, "mean_difference": -15.3, "mean_absolute_difference_as_percent_of_the_mean_size": 2.4, "mean_absolute_difference_in_changes_between_members_as_percent_of_their_mean_size": null}, "ωB97M(2) against ωB97M-V": {"on_each_member's_sign": {"agree": 3, "disagree": 0}, "on_each_pair's_order": {"agree": 0, "disagree": 0, "too_close_to_tell": 3}, "mean_difference": -9.3, "mean_absolute_difference_as_percent_of_the_mean_size": 1.4, "mean_absolute_difference_in_changes_between_members_as_percent_of_their_mean_size": null}, "CCSD(T) against ωB97M-V": {"on_each_member's_sign": {"agree": 3, "disagree": 0}, "on_each_pair's_order": {"agree": 0, "disagree": 0, "too_close_to_tell": 3}, "mean_difference": 2.93, "mean_absolute_difference_as_percent_of_the_mean_size": 0.5, "mean_absolute_difference_in_changes_between_members_as_percent_of_their_mean_size": null}}}, {"quantity": "the length of the bond that breaks, in Å", "methods_and_checks": ["Relaxed in PBE0-D3(BJ), in the DFT code. On 33 measured gas-phase bond lengths, PBE0-D3(BJ) is off by a mean of 0.009 Å (0.5%), and passes the marks that were set beforehand."], "members": [{"member": "AlFCl2", "PBE0-D3(BJ)": 1.633}, {"member": "AlF2Cl", "PBE0-D3(BJ)": 1.631}, {"member": "AlF3", "PBE0-D3(BJ)": 1.629}]}]}